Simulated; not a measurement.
{"formula": "Al(SH)S", "space_group": "Cmc2_1", "property": "band gap", "method": {"name": "HSE06, without phonons or spin–orbit coupling, but for the values that name the coupling", "program": "dft", "known_error": "In our tests on 150 semiconductors to which it gave 1 to 4 eV, HSE06 missed the measured gap by 0.3 eV on average, and was up to about 1 eV too narrow in ionic ones."}, "notes": ["Coordinates of k are in the reciprocal axes of the conventional cell."], "values": {"band_gap_eV": 2.83, "gap_type": "direct", "valence_top_at": "Γ", "conduction_bottom_at": "Γ", "least_direct_gap_eV": 2.83, "band_gap_with_spin_orbit_eV": 2.83}, "structure": {"cell": {"a": 3.456, "b": 16.533, "c": 4.846}, "sites": [["Al", "4a", 0, 0.1908, 0], ["H", "4a", 0, 0.4347, 0.2621], ["S", "4a", 0, 0.2069, 0.502], ["S", "4a", 0, 0.4093, 0.5264]], "relaxed_in": "r²SCAN+rVV10", "starting_structure": "a calculated one, made by putting other elements into a structure from the Materials Project or the Crystallography Open Database and relaxing it with the learned potential PET-OMat"}, "ground_state": {"method": "r²SCAN+rVV10", "program": "dft", "energy_above_hull_meV_per_atom": 15, "band_gap_eV": 2.28, "magnetic_order": "none"}, "notes_on_the_results": {"notes": ["The valence bands are as high at the zone-boundary point k = (0, 1, 0), to within 0.01 eV.", "Spin–orbit coupling doesn't change the gap in r²SCAN on this structure, and so is taken not to change HSE06's."]}, "run_times": {"this_property": ["HSE06 single point with band energies (8 atoms, 100 k-points, bands at 1 k-point): 9 s on 16 vCPUs (AMD EPYC).", "r²SCAN single point, 2 runs (8 atoms): 5 s (60 k-points) and 9 s (336 k-points) on 4 vCPUs (AMD EPYC).", "r²SCAN single point with band energies, 2 runs (8 atoms, 60 k-points): 5 s (bands at 8 k-points) and 7 s (bands at 96 k-points) on 4 vCPUs (AMD EPYC).", "r²SCAN+SOC single point with band energies (8 atoms, 60 k-points, with a search for the band edges over many further k-points): 12 s on 16 vCPUs (AMD EPYC).", "Together these used 7.3 vCPU-minutes.", "Of these, the runs added for a study of the band edges with spin–orbit coupling (methods run: r²SCAN, r²SCAN+SOC) used 4.9 vCPU-minutes.", "A calculation may also rest on runs that weren't added for it."]}}